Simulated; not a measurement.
{"formula": "Ru2Al3", "space_group": "I4/mmm", "property": "barrier to an atom's migration", "of": {"atom": "Al", "mechanism": "vacancy", "path": "the easiest that leads in all three directions"}, "method": {"name": "r²SCAN in a supercell, on paths from nudged elastic bands in the learned potential PET-MAD", "program": "The DFT code, with UPET 0.3.1 and ASE 3.30 for the paths"}, "notes": ["The barrier is the least energy, above the lowest form of one isolated vacancy, at which the hops that were found join into one network in three directions. The energy to make the vacancy, its binding to other defects, and zero-point motion are left out.", "The supercell has 45 atoms and repeats every 9.2 Å, with the crystal's lattice held. The vacancy is neutral, since the crystal is a metal.", "The potential's own values and the size corrections come from structures that the learned potential PET-MAD relaxed and DFT didn't. The potential was trained on r²SCAN.", "Each energy has its own size correction, for the strain between the defect and its periodic copies, which the potential finds in a cell of 270 atoms.", "An element's sites are numbered in the order in which the structure lists them.", "Fixed settings of the search for hops, unless a run says otherwise: BFGS relaxes the defect's forms to 0.015 eV/Å or for 150 steps, whichever comes first. A band starts with 5 to 9 images between its ends, and has springs of 1 eV/Å² and the improved tangent. FIRE moves it to 0.3 eV/Å or for 25 steps, and then, with its top image climbing and looser limits for the others, to 0.04 eV/Å or for 80 steps. A band that passes a resting place is split there. A top image that hasn't settled is then moved on its own, by BFGS. A hop is given up if its ends relax to other places, if over 0.12 eV/Å is left on its top image, or if an atom jumps over 2.2 Å between images. In a larger cell BFGS relaxes each form and saddle to 0.01 eV/Å or for 110 steps, with a saddle kept from moving along its band. Any band still running 120 minutes into the search is stopped, and so is any relaxation at 180 minutes.", "Fixed settings of DFT's correction of a hop: it takes up to 10 quasi-Newton steps, which start from the potential's force constants and move no atom over 0.2 Å. They end once the next is predicted to change the energy by under 0.02 eV, or 0.06 after the last that is allowed, and that change is added. A saddle whose first forces reach 0.15 eV/Å (rms) is also tested by a step off it, if any step is left."], "caution": "Some of these results are doubtful; see the notes after them.", "structure": {"cell": {"a": 3.076, "c": 14.285}, "sites": [["Ru", "4e", 0, 0, 0.3942], ["Al", "2a", 0, 0, 0], ["Al", "4e", 0, 0, 0.1938]], "relaxed_in": "r²SCAN", "starting_structure": "a calculated one from the Materials Project"}, "values": {"barrier_in_all_three_directions_eV": 2.28, "hops_calculated_in_DFT": [{"between": "Al2 and Al1", "length_Å": 2.77, "direction": "along c", "saddle_above_the_lowest_form_eV": 2.28}], "neighbours_of_the_moving_atom": {"at_the_limiting_saddle": "4 Ru at 2.32 Å and 12 Al at 3.30 to 3.47 Å", "nearest_other_atom_there": "Ru at 3.80 Å", "nearest_Ru_there_had_they_not_moved": "2.18 Å", "nearest_Ru_when_it_is_on_its_lattice_site": "8 at 2.65 Å"}, "size_correction_in_the_barrier_eV": -0.05, "by_the_learned_potential_alone": {"barrier_in_all_three_directions_eV": 2.05, "energies_along_the_limiting_hop_without_size_correction_eV": [0.0, 0.49, 1.5, 2.1, 1.93, 1.6, 1.34], "limiting_hop_bows_by_Å": 0.0}}, "ground_state": {"method": "r²SCAN", "program": "dft", "energy_above_hull_meV_per_atom": 0, "magnetic_order": "none"}, "notes_on_the_results": {"notes": ["As the potential relaxes it, without DFT, the vacancy is lowest at Al2. It is 1.31 eV higher at Al1.", "The path also needs 1 other kind of hop, with a lower saddle, which this calculation left to the potential. Only hops between Al's own sites were tried, though in an alloy a path through another element's may be lower.", "On the potential's vacancy and saddle, r²SCAN found forces of 0.15 eV/Å (rms). Relaxing them in r²SCAN moved atoms by up to 0.07 Å. That took 1 step for the vacancy and 1 step for the saddle.", "The easiest path, which crosses the crystal in the ab plane, takes 0.92 eV, by a calculation that rests partly on structures which only the potential relaxed.", "In the supercell the potential has 0.87 eV for the saddle that limits its own easiest path, and on the same structures, with no atom moved, a second potential, PET-OMat, has 0.83 eV.", "The search follows a limited number of forms and hops, and can miss a lower path. Of 4 candidate hops, 3 were followed to a saddle."]}, "run_times": {"this_property": ["The learned potential PET-MAD, relaxations and nudged elastic bands for a vacancy's hops (44 atoms, at least 3 paths, minima and saddles relaxed again with 269 atoms): 75 s on 16 vCPUs (Intel Xeon).", "The learned potential PET-MAD, finite-difference Hessian to precondition DFT's steps, 2 runs (44 atoms): 27 s each on 4 vCPUs (AMD EPYC).", "r²SCAN single point, 4 runs (44 atoms, 5×5×5 k-mesh): 25 to 30 s each on 16 vCPUs, summing to 1.9 min.", "Together these used 54 vCPU-minutes."]}}